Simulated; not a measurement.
{"formula": "MgZnMoO4", "space_group": "Imma", "property": "altermagnetism and spin splitting", "method": {"name": "r²SCAN+U (U = 2.7 eV on Mo)", "program": "dft", "known_error": "Its classing of a given order agreed with a second analysis for all 137 antiferromagnets in our tests, and r²SCAN overstated the largest splitting by 40% in the one metal that we set against photoemission (Yang et al., arXiv:2405.12575)."}, "notes": ["These values belong to the calculated collinear order, which may well not be the real one, and another order would have others.", "A mean splitting is over a k-mesh with points where symmetry allows no splitting, which in our tests made it typically 5% too low, and can hide most of a small one.", "The remaining notes are on the crystal's structure and ground state.", "The gap in r²SCAN+U may be too narrow, but a U on Mo or W can also open a gap in a crystal that is really a metal.", "r²SCAN+U can choose the wrong magnetic order, or give one to a crystal that really has none."], "caution": "The crystal's structure or ground state is in some doubt; see the notes after the results.", "structure": {"cell": {"a": 6.059, "b": 5.993, "c": 8.604}, "sites": [["Mg", "4c", 0.25, 0.25, 0.25], ["Zn", "4e", 0, 0.25, 0.6335], ["Mo", "4a", 0, 0, 0], ["O", "8h", 0, 0.0143, 0.2307], ["O", "8i", 0.2393, 0.25, 0.0073]], "relaxed_in": "r²SCAN+U (U = 2.7 eV on Mo)", "starting_structure": "a calculated one from the Alexandria database"}, "values": {"is_altermagnet": true, "largest_spin_moment_within_a_sphere_μB": 1.06, "wave_type": "d", "mean_splitting_in_the_top_1_eV_of_filled_states_eV": 0.039, "mean_splitting_in_the_bottom_1_eV_of_empty_states_eV": 0.002, "largest_splitting_in_those_filled_states_eV": 0.169, "is_clearly_below_other_sorts_of_order": false, "best_other_order_less_best_altermagnet_meV_per_magnetic_atom": 0.1}, "ground_state": {"method": "r²SCAN+U", "program": "dft", "energy_above_hull_meV_per_atom": 17, "magnetic_order": "antiferromagnetic"}, "notes_on_the_results": {"notes": ["In the calculated order, spins are opposed in all of the Mo–Mo pairs at 3.00 Å. The real crystal's pattern can be another.", "It is an altermagnet, of d-wave type. No translation or inversion takes one spin's atoms to the other's, but a twofold rotation does. So the two spins' bands are split, with a sign that changes across two surfaces through Γ. Of the orders that were searched, the best that isn't an altermagnet lies 0.5 meV per Mo higher. That compares the best order of each sort on the structure and k-points of the search's rougher runs, and so leaves out what each gains by relaxing. An order that alternates from cell to cell is no altermagnet. For each of the 4 distinct ways to double the cell, the one that is most like this order was also run, with no atom moved from this order's own relaxed structure. The lowest of those, which alternates across the (101) planes, lies within 0.5 meV per Mo of it, which is too close to rank. The energy that is given for the best other order counts the lowest of the doubled cells too.", "The splittings leave out spin–orbit coupling, and are between each band and the same band of the other spin at its k-point. The largest splitting found in the top 1 eV of the filled states is 0.17 eV, between −0.42 and −0.25 eV from the valence top, at a point near k = (0, 0.29, 0.57). Bands are paired in order of energy, which understates a splitting where they cross. Here k is in the reciprocal axes of the conventional cell.", "The remaining notes are on the crystal's structure and ground state.", "A U works against bonds between atoms of Mo or W, and favours moments in their place: in our tests with r²SCAN, it removed the pairs of MoO₂'s measured structure, and took the real La₂Mo₂O₇ from 9 to 67 meV per atom above the hull. Here such atoms have moments and lie near enough to bond, so those moments, the structure and any gap may be false, and the crystal may seem more stable than it is."]}, "run_times": {"this_property": ["r²SCAN+U single point (14 atoms, 128 k-points, spin-polarised): 24 s on 4 vCPUs (AMD EPYC).", "r²SCAN+U single point, 4 runs (28 atoms, 64 k-points, spin-polarised): 11 to 37 s each on 16 vCPUs (AMD EPYC), summing to 84 s.", "Together these used 24 vCPU-minutes."]}}